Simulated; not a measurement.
{"formula": "TlAg2IrCl6", "space_group": "R-3", "property": "orbital make-up of the electronic states", "method": {"name": "r²SCAN+rVV10, with Löwdin's projections of the states", "program": "our DFT code", "known_error": "In our tests on 61 crystals, our DFT code and VASP agreed within 0.05 eV on a centre and 1 point on a share nine times in ten, but another choice of orbitals often changes a share by 10 to 60% of itself, and typically moves a centre by 0.1 eV, or by 0.3 for an early metal's d and 0.7 for a metal's p."}, "notes": ["Our DFT code projects the states on free atoms' orbitals, made orthogonal by Löwdin's method, and our own script averages over energy, so counts and shares are approximate.", "A shell's centre is the mean energy of the middle 80% of its filled states, over all its element's atoms, and its marks are the means around their 10% and 90% points. Its count includes its share of the bonds, so a formally empty shell has one too.", "Energies are from the valence-band top, and states are counted down to −12 eV, or −17 for Tl 6s, Tl 6p and Cl 3p. A shell may have gaps between its marks, so its centre is a mean and needn't be a level. Weight in a distant band can pull a mark far out, and the centre too.", "The shares of the highest filled and the lowest empty state are means over any states that are degenerate with them. Those within 0.3 eV can differ, since a flatter band nearby can outweigh that state.", "The rest of the states lies in shells that aren't named, such as most elements' outer s, or in no orbital, as between the atoms. Most metals' empty p shells aren't projected on, so their neighbours' counts and shares take in part of that weight.", "These states are calculated without spin–orbit coupling, which would split Ir 5d and Tl 6p.", "The remaining notes are on the crystal's structure and ground state.", "r²SCAN+rVV10 puts Cu's and Ag's filled d levels too high, so such a compound's gap is typically 1 to 2 eV too narrow, and can close.", "With spin–orbit coupling a gap in r²SCAN+rVV10 is usually too narrow, so it needn't be nearer the real one than the gap without."], "values": {"filled_shells": {"Tl 6s": {"electrons_per_atom": 1.9, "centre_eV": -4.16, "lower_mark_eV": -6.2, "upper_mark_eV": -1.5}, "Tl 6p": {"electrons_per_atom": 0.8, "centre_eV": null, "lower_mark_eV": null, "upper_mark_eV": -1.0}, "Ag 4d": {"electrons_per_atom": 9.9, "centre_eV": -2.17, "lower_mark_eV": -3.8, "upper_mark_eV": -0.8}, "Ir 5d": {"electrons_per_atom": 7.4, "centre_eV": -2.37, "lower_mark_eV": -5.3, "upper_mark_eV": -0.2}, "Cl 3p": {"electrons_per_atom": 5.4, "centre_eV": -3.41, "lower_mark_eV": -5.3, "upper_mark_eV": -0.8}}, "shares_within_0.3_eV_of_the_valence_band_top_percent": {"Ir 5d": 45, "Cl 3p": 37, "Ag 4d": 14, "Tl 6s": 1, "Tl 6p": 1, "the rest": 2}, "shares_within_0.3_eV_of_the_conduction_band_bottom_percent": {"Ir 5d": 46, "Cl 3p": 30, "Tl 6p": 14, "the rest": 9}, "shares_of_the_highest_filled_state_percent": {"Ir 5d": 44, "Cl 3p": 39, "Ag 4d": 12, "Tl 6s": 4, "the rest": 1}, "shares_of_the_lowest_empty_state_percent": {"Ir 5d": 45, "Cl 3p": 23, "Tl 6p": 21, "the rest": 11}}, "structure": {"cell": {"a": 6.662, "c": 19.975}, "sites": [["Tl", "3a", 0, 0, 0], ["Ag", "6c", 0, 0, 0.1608], ["Ir", "3b", 0, 0, 0.5], ["Cl", "18f", -0.0231, 0.2752, 0.5682]], "relaxed_in": "r²SCAN+rVV10", "starting_structure": "a calculated one from the Alexandria database"}, "ground_state": {"method": "r²SCAN+rVV10", "program": "our DFT code", "energy_above_hull_meV_per_atom": 37, "magnetic_order": "none"}, "notes_on_the_results": {"notes": ["Part of Tl 6p lies far down, among the s bands, which pull its lower mark down to −15.6 eV, and can pull its centre too, which comes out at −5.73 eV, so neither is given as a value."]}, "run_times": {"this_property": ["Our DFT code, r²SCAN+rVV10 single point with density of states (10 atoms, 5×5×5 k-mesh, 10×10×10 k-mesh for the density of states): 34 s on 16 vCPUs (Intel Xeon)."]}}